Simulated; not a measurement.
{"formula": "VAsO2", "space_group": "C2/m", "property": "relaxed structure and formation energy", "method": {"name": "r²SCAN+U (U = 1 eV on V)", "program": "dft", "known_error": "On oxides and halides with a U in our tests, it missed measured formation enthalpies by 0.03 eV per atom and volumes by 1% on average. Its competing phases and elements may have used any of our builds. Put on one zero, their energies agreed within 0.13 meV per atom in nine of ten, but about one magnetic run in fifty ended in another state."}, "notes": ["A learned potential took the relaxation's first steps, and DFT finished it. No distortion of lower symmetry was looked for, except any that an order of spins or orbitals brings, so the crystal may be unstable against one.", "The hull is built from a list of measured and predicted phases of these elements, in the same method. Most of those were relaxed by a learned potential and then loosely by DFT, which in a few left the potential's cell as it was.", "The energies of the metals with a U, and of O₂, F₂ and Cl₂, each have a shift that is fitted to measured formation enthalpies.", "The states at the Fermi level are averaged over about 0.1 eV.", "The formation energy is relative to V's fitted energy, black As (not its usual form) and O₂'s fitted energy.", "r²SCAN+U can choose the wrong magnetic order, or give one to a crystal that really has none.", "With a U, an order of the d orbitals can distort a crystal far more than it really does."], "caution": "Some of these results are doubtful; see the notes after them.", "values": {"formation_energy_eV_per_atom": -1.65, "energy_above_hull_meV_per_atom": 218, "band_gap_eV": 0.0, "states_at_fermi_level_per_eV_per_atom": 0.24, "unenhanced_sommerfeld_coefficient_mJ_per_K2_per_mol_of_atoms": 0.56, "density_g_per_cm3": 5.33, "volume_Å3_per_atom": 12.3, "magnetic_order": "antiferromagnetic", "kind_of_order_is_decided_in_this_method": true, "net_moment_μB_per_formula_unit": 0.0, "dimensions_of_bonding": 3, "is_polar": false, "nearest_neighbours_Å": {"V–O": 2.0, "As–O": 2.11}, "neighbours": {"V": "6 O (4 at 2.00 and 2 at 2.07 Å) [VO₆ octahedron, angles 84 to 96°]", "As": "2 O at 2.11 Å (180° apart)", "O": "3 V (2 at 2.00 and 1 at 2.07 Å) and 1 As at 2.11 Å"}, "shortest_distances_of_other_pairs_Å": {"V–V": 2.97}, "lowest_mixture_of_other_formulas": [{"formula": "V3O5", "space_group": "P-1", "share_of_atoms": 0.667, "formation_energy_eV_per_atom": -2.519, "structure_is_from": "the Materials Project"}, {"formula": "As", "share_of_atoms": 0.194}, {"formula": "As2O3", "space_group": "P2_1/c", "share_of_atoms": 0.139, "formation_energy_eV_per_atom": -1.354, "structure_is_from": "the Materials Project"}], "energy_above_that_mixture_meV_per_atom": 218}, "structure": {"cell": {"a": 5.253, "b": 2.967, "c": 6.52, "beta": 104.53}, "sites": [["V", "2a", 0, 0, 0], ["As", "2d", 0, 0.5, 0.5], ["O", "4i", 0.3916, 0, 0.166]], "relaxed_in": "r²SCAN+U (U = 1 eV on V)", "before_relaxation": {"source": "a calculated one from the Alexandria database", "space_group": "R-3m", "cell": {"a": 3.081, "c": 19.036}, "sites": [["V", "3a", 0, 0, 0], ["As", "3b", 0, 0, 0.5], ["O", "6c", 0, 0, 0.3881]]}}, "notes_on_the_results": {"notes": ["The crystal's relaxation began in space group R-3m with 4 atoms in the primitive cell, and didn't keep that symmetry.", "Through its 6 O, V shares edges with 6 V. That count leaves out As.", "No other structure of this formula was found to lie lower.", "Occupations of the d shells' natural orbitals, out of 1 for each spin, with U = 1 eV on V: V, majority 0.98, 0.97, 0.28, 0.22, 0.18 and minority 0.23, 0.20, 0.10, 0.08, 0.07.", "The electrons with a U may settle in several states, and this is the lowest that a search found in this cell. The orbitals with a U have less symmetry than the starting structure, and the atoms were free to follow.", "Its electrons could fill whole bands, but these overlap the next by at least 1.37 eV.", "The crystal comes out as a metal with its U, which suits insulators: a U favours moments, and an order of charges or orbitals that would open a gap can be missed."]}, "run_times": {"relaxation_and_ground_state": ["The learned potential PET-OMat, first guess at the structure, which DFT may not use (4 atoms): 9 s on 4 vCPUs (AMD EPYC).", "r²SCAN+U single point, 22 runs: from 10 s (4 atoms, 256 k-points, spin-polarised) to 25 s (4 atoms, 784 k-points, spin-polarised, light settings) on 4 vCPUs, summing to 6.7 min.", "r²SCAN+U single point, 18 runs (spin-polarised): from 12 s (8 atoms, 392 k-points, light settings) to 3.9 min (16 atoms, 1,568 k-points) on 16 vCPUs, summing to 18 min.", "r²SCAN+U search for the lowest filling of the orbitals, 3 runs (spin-polarised, light settings): from 15 s (16 atoms, 15 k-points) to 43 s (4 atoms, 50 k-points) on 4 vCPUs, summing to 94 s.", "r²SCAN+U relaxation (4 atoms, 800 k-points, spin-polarised, 6 steps): 29 s on 4 vCPUs (Intel Xeon).", "r²SCAN+U relaxation, 13 runs (spin-polarised): from 46 s (8 atoms, 432 k-points, 10 steps) to 14 min (16 atoms, 1,568 k-points, 7 steps) on 16 vCPUs, summing to 44 min.", "r²SCAN+U single point with band energies (16 atoms, 1,568 k-points, bands at 362 k-points, spin-polarised): 93 s on 16 vCPUs (AMD EPYC).", "Together these used 18 vCPU-hours."]}}